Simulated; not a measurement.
{"property": "adsorption energy", "adsorbate": "EtOH", "adsorbate_name": "ethanol", "adsorbate_formula": "C2H6O", "surface": "bare Au(111)", "series": ["Adsorption of water and the alcohols, ROH, on bare Au(111), changing the group R", "Adsorption of EtOH on the close-packed faces of bare metals, changing the metal"], "definition": "The energy of the slab with one adsorbate, less those of the relaxed clean slab and the free adsorbate, so that a negative one means binding. It has no zero-point, thermal or spin–orbit term.", "method": "Plane-wave PAW DFT, with a dipole correction and Gaussian smearing of 0.2 eV, extrapolated to none. r²SCAN+rVV10 relaxed the slabs at a cutoff of 570 eV with a shifted 2×2 mesh, and their energies are single points with a shifted 4×4 mesh. rev-vdW-DF2 and vdW-DF2 each relaxed the lowest structure and its references again, with no search of its own (so a looser form may be lower in it) and with the slab scaled to its own lattice, at 510 eV (570 for vdW-DF2). The free adsorbate is in a box, at Γ with 0.01 eV of smearing, relaxed from a conformer that the learned potential OrbMol chose. The DFT code's cutoffs are the middle of a smooth edge, and its single points have its search for lower electronic states. The slab's runs have no spin.", "slab": "The slab was cut from the bulk crystal, with 4 atomic layers. The lowest 2 are held at the bulk's places. Its cell has 64 Au, and one adsorbate on one side, which is 0.86 per nm².", "search": "The learned potential PET-MAD with D3 and another learned potential proposed poses from 240 starts and 48 further moves. DFT took a few steps in 10 trials, and went on to relax 4. The search was for the whole molecule, and didn't look for its reactions, whose products may lie much lower. Starts were put in contact, so a barrier may lie between the gas and a structure here.", "known_errors": "Against 16 measured energies of NH₃ and small organic molecules on Cu, Ag, Au and Pt, r²SCAN+rVV10 failed our check. It missed them by 0.22 eV on average (31% of their mean), always binding too strongly, and changes between like cases by 0.22 eV (42%). The other methods' errors in the energies were 11% in rev-vdW-DF2, 34% in vdW-DF2 and 55% in RPBE (4 cases). Against the RPA on its own structures, on Cu, Ru, Mo and TiN, r²SCAN+rVV10 bound molecules more strongly by 0.42 eV on average (44%, in 38 cases), and atoms and radicals by 0.45 eV (12%, in 17). rev-vdW-DF2 did so by 21% and 13%. In 70 random cases, two searches that were at least as thorough as this one differed by over 0.05 eV in five (by up to 1.2 eV, or about 50%), and in a sixth only one of them found a minimum with the molecule whole. So a lower structure is missed in a few per cent or more. In 25 cases, 1.3 to 2 times the area moved the energy by 0.02 eV on average (1%), and 0.19 at most. On ten metallic faces two more held layers moved CO's and O's energies by 0.06 eV on average (2%), and by 0.13 at most.", "notes": ["The slab lacks the real face's herringbone reconstruction."], "adsorption_energy_eV": {"r²SCAN+rVV10": -0.58, "rev-vdW-DF2": -0.44, "vdW-DF2": -0.39}, "agreement": "The 3 functionals agree on the sign. They span 0.19 eV, or 33% of r²SCAN+rVV10's value.", "log10_of_the_desorption_rate_per_s": {"about": "Only an estimate, which takes the binding energy for the barrier. Its prefactor of 1e16 per second is assumed, and could be off by two or three powers of ten. Each 0.1 eV of error in the energy is about another, and r²SCAN+rVV10 mostly binds too strongly, so the true rate is probably higher, and may lie outside the range. A reaction may come first.", "150 °C": {"r²SCAN+rVV10": 9, "range_over_the_functionals": [9, 11]}, "300 °C": {"r²SCAN+rVV10": 11, "range_over_the_functionals": [11, 13]}}, "in_r²SCAN+rVV10": {"geometry": {"about": "A bond here is a distance within 0.4 Å of the sum of two covalent radii, or 0.3 Å with H, and a partial one within about 0.7 Å.", "binding": "Its O is near enough to the surface's Au for a long or partial bond.", "bonds_to_the_surface": {"adsorbate O (which had bonds to 1 C and 1 H) to surface Au": {"ang": [2.6], "bond_index_ICOBI": [0.09]}}, "height_of_its_lowest_O_over_the_outermost_Au_ang": 2.57, "its_most_changed_bonds_free_and_adsorbed_ang": {"C–O": [[1.426, 1.439]]}, "angles_free_and_adsorbed_deg": {"at its bonded O": [[108.3], [108.6]]}, "largest_move_in_the_slab_but_for_H_ang": {"Au": 0.03}, "shortest_distance_to_its_periodic_images_ang": 7.95}, "parts_of_the_energy_eV": {"straining_the_slab": 0.01, "straining_the_adsorbate": 0.01, "joining_the_two_in_those_shapes": -0.6}, "rVV10's_term_within_the_whole_eV": -0.29, "bader_charges_e": {"net_on_the_adsorbate's_atoms": 0.03, "at_its_closest_bonds_before_and_after": {"adsorbate O (which had bonds to 1 C and 1 H)": [-1.11, -1.1], "surface Au": [-0.03, 0.07]}}, "dipole_of_the_free_adsorbate_debye": 1.54, "work_function_clean_and_covered_eV": [5.26, 4.75], "d_band_centre_of_the_clean_site_from_the_fermi_level_eV": {"Au": -3.66}, "other_relaxed_structures": [{"binding": "Its O is near enough to the surface's Au for a long or partial bond.", "closest_bonds": ["adsorbate O (which had bonds to 1 C and 1 H) to surface Au, 2.55 Å"], "energy_from_the_same_zero_eV": -0.54}], "structure": {"about": "In Å, from the slab's nearest atom, with z along the outward normal.", "cell_ang": [[11.597, 0.0, 0.0], [-5.799, 10.044, 0.0], [0.0, 0.0, 28.0]], "adsorbate": ["C -1.92 -0.19 3.46", "C -0.74 -1.08 3.21", "O 0.28 -0.31 2.57", "H -2.30 0.21 2.51", "H -1.64 0.66 4.09", "H -2.73 -0.74 3.94", "H -0.35 -1.49 4.15", "H -1.02 -1.93 2.57", "H 1.07 -0.86 2.45"], "nearest_atoms_of_the_slab": ["Au 0.00 0.00 0.00", "Au -2.91 -0.02 -0.02", "Au -1.45 -2.55 -0.02", "Au 1.47 -2.54 -0.01", "Au 2.93 -0.02 -0.01", "Au -1.44 2.51 -0.01", "Au -4.34 2.50 0.00", "Au 1.47 2.50 -0.01", "Au 0.01 -5.04 0.00", "Au -4.34 -2.53 0.00"]}}, "as_the_other_functionals_relaxed_it": {"rev-vdW-DF2": {"lattice_longer_by_percent": 0.8, "distance_from_its_O_to_Au_ang": 2.66}, "vdW-DF2": {"lattice_longer_by_percent": 6.2, "binding": "No atom of it is within bonding distance of the surface, and it has no ordinary hydrogen bond.", "distance_from_its_O_to_Au_ang": 2.81}}, "orbital_levels_from_the_vacuum_eV": {"about": "An empty level within 1.2 eV of the vacuum is left out.", "r²SCAN+rVV10": {"free_adsorbate": {"highest_filled": -6.51}}}, "runs_below": "They are those on the slab with its adsorbate, and any that ran out of memory. The references' had like inputs, and are left out with their warnings. The first steps were stopped after six on purpose, which the DFT code can call a failure.", "run_times": ["relaxations with a learned potential, and not DFT (73 atoms): 11 s on one shared H100.", "search for poses with the learned potential PET-MAD-S 1.6.0 and D3 (73 atoms): 715 s on 16 vCPUs (Intel Xeon).", "r²SCAN+rVV10 first steps from several poses in the DFT code, 3 runs (73 atoms): 438 to 1,830 s each on 8 vCPUs (AMD EPYC, Intel Xeon).", "r²SCAN+rVV10 relaxation, 4 runs (73 atoms): 93 to 219 s each on 8 vCPUs (AMD EPYC, Intel Xeon).", "r²SCAN+rVV10 single point, 4 runs (73 atoms): 265 to 834 s each on 16 vCPUs (AMD EPYC, Intel Xeon).", "rev-vdW-DF2 relaxation (73 atoms): 103 s on 8 vCPUs (AMD EPYC).", "rev-vdW-DF2 single point (73 atoms): 84 s on 16 vCPUs (AMD EPYC).", "vdW-DF2 relaxation (73 atoms): 1,295 s on 8 vCPUs (Intel Xeon).", "vdW-DF2 single point (73 atoms): 158 s on 16 vCPUs (AMD EPYC)."]}